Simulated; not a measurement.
{"formula": "RbNdP4O12", "space_group": "C2/c", "property": "lattice thermal conductivity", "of": {"temperature_K": 600}, "method": {"name": "the phonons' Boltzmann equation with three-phonon, four-phonon and isotope scattering, and wave-like tunnelling between branches, on forces from r²SCAN", "program": "Our DFT code, phono3py 4.13 and FourPhonon 1.3, with our own scripts for the force constants", "known_error": "In our test of r²SCAN near 300 K on 7 crystals with such strongly damped phonons, it was typically a factor of 1.4 from the measured value, and mostly too low."}, "notes": ["The conductivity is a mean over directions, for the perfect lattice as it is at 0 K, whether or not that survives to this temperature.", "The force constants were fitted to the forces in 70 randomly displaced supercells, with Born charges found by perturbation theory in our DFT code with r²SCAN.", "The strongest bonds set the cubic forces' share, which says little of a loosely held atom.", "The carriers' medians are weighted by the heat that each mode carries, and that of the free path needn't be the product of the other two. These medians follow whichever modes still carry the heat, so more scattering can raise them.", "Branches are counted from the lowest at each wavevector.", "The phonons' mesh has 150 wavevectors, and a listed mode's share of the heat is that of all its equivalent wavevectors together. The modes nearest Γ also stand for the longer waves that the mesh misses, so their shares, and those of the lowest frequencies, depend on the mesh. The four-phonon rates are sampled at random, so the lifetime and share of a mode that is scattered mostly that way can be far off.", "Tunnelling between branches is in the conductivity, and is left out of the shares of the heat and of the medians.", "The 4f levels of Nd, which scatter phonons and hold heat in a real crystal, are left out.", "Wavevectors q are in the reciprocal axes of the conventional cell.", "Our tests of these vibrations against measurement had no crystal with a partly filled 4f shell in the core.", "The remaining notes are on the crystal's structure and ground state.", "Nd is calculated as trivalent, with its 4f electrons held in the core, so their moment and levels are left out. Its PAW file is pslibrary's, regenerated with an added f projector that was set by agreement with VASP.", "The gap in r²SCAN is usually too narrow, but the 4f levels that are left out, above all Pr's and Tb's, can really lie inside a wide gap, and make the real one narrower still."], "caution": "Some of these results are doubtful; see the notes after them.", "values": {"conductivity_W_per_m_K": 0.92, "conductivity_by_axis_W_per_m_K": {"a": 0.98, "b": 0.95, "c": 0.87}, "principal_conductivities_W_per_m_K": [0.84, 0.95, 0.98], "isotopically_pure_conductivity_W_per_m_K": 0.92, "conductivity_in_100_nm_grains_W_per_m_K": 0.89, "conductivity_by_axis_within_one_100_nm_grain_W_per_m_K": {"a": 0.96, "b": 0.92, "c": 0.82}, "frequency_below_which_heat_is_carried_in_100_nm_grains_cm-1": {"50%": 56, "90%": 573}, "percent_of_heat_by_the_lowest_three_branches_in_100_nm_grains": 41, "lattice_thermal_diffusivity_mm2_per_s": 0.37, "isochoric_heat_capacity_MJ_per_m3_K": 2.52, "heat_carriers": {"median_free_path_nm": 3.0, "median_speed_km_per_s": 2.1, "median_lifetime_ps": 1.6, "percent_of_heat_capacity_that_carries_half_the_heat": 0.93}, "frequency_below_which_heat_is_carried_cm-1": {"50%": 52, "90%": 532}, "percent_of_heat_by_frequency_cm-1": {"0 to 200": 78, "200 to 400": 6, "400 to 600": 7, "600 to 800": 2, "800 to 1000": 0, "1000 to 1200": 4, "over 1200": 3}, "percent_of_heat_by_branch": {"1": 13, "2": 17, "3": 16, "4": 7, "5": 8, "6": 2, "7 to 108": 37}, "modes_that_carry_the_most_heat": [{"branch": 3, "at": "q = (0, 0, 1/5)", "equivalent_wavevectors": 2, "frequency_cm-1": 31, "speed_km_per_s": 4.3, "lifetime_ps": 9.8, "percent_of_heat": 6.5}, {"branch": 2, "at": "q = (0, 1/3, 0)", "equivalent_wavevectors": 2, "frequency_cm-1": 28, "speed_km_per_s": 3.0, "lifetime_ps": 8.7, "percent_of_heat": 4.2}, {"branch": 2, "at": "q = (1/5, 0, 0)", "equivalent_wavevectors": 2, "frequency_cm-1": 27, "speed_km_per_s": 3.0, "lifetime_ps": 7.2, "percent_of_heat": 3.1}, {"branch": 3, "at": "q = (0, 1/3, 0)", "equivalent_wavevectors": 2, "frequency_cm-1": 34, "speed_km_per_s": 3.9, "lifetime_ps": 3.7, "percent_of_heat": 3.0}, {"branch": 1, "at": "q = (0, 1/3, 1/5)", "equivalent_wavevectors": 4, "frequency_cm-1": 25, "speed_km_per_s": 2.2, "lifetime_ps": 7.2, "percent_of_heat": 2.8}, {"branch": 2, "at": "q = (0, 0, 1/5)", "equivalent_wavevectors": 2, "frequency_cm-1": 20, "speed_km_per_s": 2.8, "lifetime_ps": 7.7, "percent_of_heat": 2.2}, {"branch": 2, "at": "q = (1/5, 0, −1/5)", "equivalent_wavevectors": 2, "frequency_cm-1": 24, "speed_km_per_s": 2.5, "lifetime_ps": 6.9, "percent_of_heat": 2.1}, {"branch": 1, "at": "q = (0, 0, 1/5)", "equivalent_wavevectors": 2, "frequency_cm-1": 18, "speed_km_per_s": 2.4, "lifetime_ps": 10, "percent_of_heat": 2.1}], "heat_capacity_weighted_anharmonic_linewidth_percent_of_frequency": 6.7, "that_linewidth_without_four_phonon_scattering_percent": 3.8, "cubic_forces_at_classical_thermal_displacements_percent_of_harmonic": 18, "four_phonon_percent_of_heat_carrying_phonons_scattering": 30, "tunnelling_percent_of_conductivity": 54}, "structure": {"cell": {"a": 7.905, "b": 12.802, "c": 10.685, "beta": 110.98}, "sites": [["Rb", "4e", 0, 0.1868, 0.25], ["Nd", "4e", 0, 0.8783, 0.25], ["P", "8f", 0.0388, 0.3339, 0.9922], ["P", "8f", 0.2167, 0.477, 0.441], ["O", "8f", 0.0624, 0.2528, 0.6064], ["O", "8f", 0.0674, 0.4316, 0.9098], ["O", "8f", 0.0977, 0.3753, 0.4376], ["O", "8f", 0.1488, 0.0089, 0.4208], ["O", "8f", 0.2066, 0.3037, 0.1049], ["O", "8f", 0.2234, 0.0318, 0.6749]], "relaxed_in": "r²SCAN", "starting_structure": "a measured one from the Crystallography Open Database"}, "ground_state": {"method": "r²SCAN", "program": "our DFT code", "energy_above_hull_meV_per_atom": 0, "magnetic_order_without_4f_moments": "none"}, "notes_on_the_results": {"notes": ["The direction of the lowest principal value lies 5° from the normal to a and b.", "The conductivity would be 28% higher without four-phonon scattering, and unchanged in the relaxation-time approximation.", "Our own correction for the longest sound waves, which phono3py's mesh samples poorly, gives 7% of the conductivity.", "The grains' walls are taken to scatter every phonon. The conductivity in grains includes 0.50 W/(m K) of tunnelling, which was calculated again with the walls' scattering added to the modes' widths. The values by axis within one grain include tunnelling.", "Tunnelling isn't calculated again for the mean values without four-phonon scattering and with one isotope of each element, but is held at 0.50 W/(m K).", "By the fitted force constants, the lowest optical mode at Γ is 40 cm⁻¹, moving the atoms mostly along a, with 74% of its kinetic energy on Rb and 14% on O; and the lowest mode of the waves that double the cell, at q = (0, 0, 1/2), is 31 cm⁻¹, with 65% of its kinetic energy on Rb and 18% on O. Under 40 cm⁻¹ the fit can be off by tens of cm⁻¹, and can hide a weak instability. A mode can be low because its atoms are heavy, so these shares needn't show which atom is held most loosely.", "At 600 K its phonons are strongly damped. Heat then also shifts their frequencies, which is left out, and can change the value by a third or more.", "A separate calculation of its harmonic spectrum, by frozen waves, found no imaginary mode at its own wavevectors."]}, "run_times": {"this_property": ["Drawing of randomly displaced supercells: 5 s on 4 vCPUs (AMD EPYC).", "Our DFT code, r²SCAN single point, 72 runs: from 6 s (108 atoms, 2 k-points) to 38 s (180 atoms, 4 k-points) on 16 vCPUs, summing to 21 min.", "Our DFT code, r²SCAN single point, 2 runs (108 atoms, 1 k-point): 19 to 20 s each on 4 vCPUs (AMD EPYC).", "Our DFT code, r²SCAN DFPT permittivity and Born charges with their ground state (36 atoms, 3×3×3 k-mesh): 3.0 min on 16 vCPUs (AMD EPYC).", "phono3py and FourPhonon, phonon Boltzmann transport with three-phonon scattering and randomly sampled four-phonon processes, after a fit of force constants to given forces (36 atoms, 150 three-phonon q-points): 16 min on 16 vCPUs (AMD EPYC).", "Together these used 11 vCPU-hours."]}}